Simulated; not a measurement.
{"formula": "Pt2AuZn6", "space_group": "C2/m", "property": "Bader charges", "method": {"name": "r²SCAN, with Bader's analysis of the density", "program": "our DFT code", "known_error": "In our tests on over 100 crystals, our DFT code's and VASP's mean charges of an element differed by 0.01 e in the median, and by about 0.3 e at most, in perchlorates, where our DFT code's match a calculation with all the electrons."}, "notes": ["Sites are numbered by element in the order of the structure's list, and are given only where an element's atoms differ by 0.05 e or more.", "A Bader charge is not an oxidation state: in a salt it's usually smaller, and in an alloy it also counts how the atoms share the space.", "Our own script averages the atoms' charges, and gives any maximum of the density on a bond between two like atoms of a non-metal or metalloid to those atoms.", "Electrons between the atoms, as in an electride, count as an atom's unless the density has a maximum there.", "The values leave out spin–orbit coupling."], "values": {"mean_charges_e": {"Pt": -0.95, "Au": -0.52, "Zn": 0.4}, "charges_of_unlike_sites_e": {"Zn1": 0.36, "Zn2": 0.54, "Zn3": 0.31}, "mean_basin_volumes_Å3": {"Pt": 19.9, "Au": 18.5, "Zn": 11.9}}, "structure": {"cell": {"a": 8.542, "b": 3.857, "c": 8.238, "beta": 107.09}, "sites": [["Pt", "4i", 0.3228, 0, 0.7615], ["Au", "2a", 0, 0, 0], ["Zn", "4i", 0.0032, 0, 0.3327], ["Zn", "4i", 0.3351, 0, 0.1117], ["Zn", "4i", 0.3347, 0, 0.4418]], "relaxed_in": "r²SCAN", "starting_structure": "a calculated one from the Alexandria database"}, "ground_state": {"method": "r²SCAN", "program": "our DFT code", "energy_above_hull_meV_per_atom": 49, "magnetic_order": "none"}, "run_times": {"this_property": ["Our DFT code, r²SCAN single point with Bader charges (9 atoms, 675 k-points): 23 s on 16 vCPUs (Intel Xeon)."]}}